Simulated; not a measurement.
{"formula": "AsSeCl", "space_group": "P3m1", "property": "refractive index and optical absorption", "method": {"name": "r²SCAN+rVV10 by independent particles, moved to HSE06's gap, without excitons, local fields, phonons or spin–orbit coupling", "program": "dft", "known_error": "In our tests on 54 crystals with direct gaps over 1.2 eV, it missed the refractive index measured below the gap by 3% on average, while Abbe numbers were about a quarter too high, and absorption near the edge was often only half the measured."}, "notes": ["Local fields would lower the index and the absorption most for light polarised perpendicular to its layers. In our tests on four layered semiconductors, that index less the one within the layers was 0.2 to 0.6 too high, so a large birefringence may be half the real one, and a small one many times too small or of the wrong sign.", "The onsets share the error of HSE06's gap. In our tests on 150 semiconductors to which it gave 1 to 4 eV, HSE06 missed the measured gap by 0.3 eV on average, and was up to about 1 eV too narrow in ionic ones.", "The remaining notes are on the crystal's structure and ground state.", "The gap in r²SCAN+rVV10 is typically 20 to 30% too narrow, by our tests."], "caution": "Some of these results are doubtful; see the notes after them.", "values": {"refractive_index_at_long_wavelengths": 3.2, "electronic_permittivity": 10.2, "refractive_index_at_589_nm": 3.86, "refractive_index_at_589_nm_by_polarisation": {"across c": 4.09, "along c": 3.34}, "birefringence_at_long_wavelengths": 0.39, "birefringence_at_589_nm": 0.75, "abbe_number": null, "onset_of_direct_absorption_at_1_per_μm_eV": 1.81, "onset_above_band_gap_eV": 0.13, "onset_of_direct_absorption_at_10_per_μm_eV": 2.32, "direct_absorption_at_589_nm_per_μm": 3.4, "efficiency_of_an_ideal_solar_cell_0.5_μm_thick_by_direct_absorption_percent": 24.2}, "structure": {"cell": {"a": 3.703, "c": 6.044}, "sites": [["As", "1a", 0, 0, 0], ["Se", "1b", "1/3", "2/3", 0.2395], ["Cl", "1c", "2/3", "1/3", 0.7212]], "relaxed_in": "r²SCAN+rVV10", "starting_structure": "a calculated one from the Alexandria database"}, "ground_state": {"method": "r²SCAN+rVV10", "program": "dft", "energy_above_hull_meV_per_atom": 30, "magnetic_order": "none"}, "notes_on_the_results": {"notes": ["Every transition is moved up by 0.38 eV, which makes the least direct gap 1.74 eV, as in HSE06. The band gap in HSE06 is 1.68 eV, and without phonons nothing is absorbed between the two.", "The transition across r²SCAN+rVV10's least direct gap, at A, is weak: its Kane energy 2|p|²/m is 0.65 eV, as a mean over polarisations (0.00 across c and 1.9 along c). The first transition at that point whose mean Kane energy is 1 eV or more lies 0.83 eV higher.", "Some polarisation reaches 1 per μm at 1.76 eV, and at 1.86 eV all of them do, a spread of 0.10 eV. By axis, it is first reached at 1.86 eV across c and 1.76 eV along c.", "Up to 9 eV, the mean ε₂, smoothed by 0.1 eV, has a peak of 20 at 4.3 eV.", "Light of 589 nm lies above the direct gap, so the index there is the real part of a complex one, which we haven't tested and which can change fast with the wavelength. The mean index rises by 0.4579 from 656 to 486 nm, for an Abbe number of 6.2, which doesn't count, since the crystal absorbs at or near those wavelengths.", "Sunlight (AM1.5G) offers 23.0 mA/cm² above the band gap of 1.68 eV, of which a film 500 nm thick on a mirror, with no reflection at its front, absorbs 19.1 by direct transitions. With only the radiative loss of a perfect absorber with that gap, a film's efficiency would be 24.2%.", "Spin–orbit coupling, which is left out, narrows the band gap by 0.09 eV, and may move the onsets by as much.", "The remaining notes are on the crystal's structure and ground state.", "Another structure of this formula, one built by analogy with a form of AsSeI, in space group P2_1/c, whose strongest bonds, judged by their lengths, form chains, lies 13 meV per atom below the crystal."]}, "run_times": {"this_property": ["HSE06 single point with band energies (3 atoms, 243 k-points, bands at 2 k-points): 19 s on 16 vCPUs (Intel Xeon).", "r²SCAN+rVV10 single point with independent-particle optics (3 atoms, 288 k-points, 34 bands, k·p interpolation between the k-points): 21 s on 4 vCPUs (Intel Xeon).", "r²SCAN+rVV10 single point with independent-particle optics (3 atoms, 288 k-points, 1 k-point for the optics, 6 empty bands): 13 s on 4 vCPUs (Intel Xeon).", "Together these used 7.3 vCPU-minutes."]}}